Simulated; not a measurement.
{"formula": "Ba3Mg7Ga4", "space_group": "C2/m", "property": "optical response and colour of a metal", "method": {"name": "r²SCAN", "program": "dft", "known_error": "In our tests on 21 metals, its reflectance near 633 nm missed the measured one by 4 percentage points in the median, but by 19 to 28 in copper, TiN and AuAl₂, and in an earlier test by 38 in VN."}, "notes": ["The spectrum is that of independent particles, without local fields or spin–orbit coupling. The free electrons' damping isn't calculated, but taken as 0.1 eV. The transitions between bands are smeared by 0.1 eV, and their lifetimes, which would smooth peaks and dips, are left out.", "A reflectance is a flat surface's at normal incidence, and the colour is that of its mirror reflection in daylight. They and ε are means over polarisations. The film is free-standing and has that mean ε, and the sunlight is AM1.5G. The sphere is far smaller than the wavelength, and a value for a range is a mean over photon energy. The dip is the lowest clear local minimum from 390 to 750 nm, and its place is only rough.", "The lowest plasmon is taken as the first energy at which ε₁ rises through zero with an ε₂ under 2, or under 5 if that zero is sharp. The strongest peak of energy loss can lie far higher. Over 8 eV ε₁ often grazes zero, so the plasmon can be many eV wide, and another zero could have counted. Its energy hasn't been tested against measurement."], "values": {"unscreened_plasma_energy_of_free_electrons_eV": 2.78, "least_unscreened_plasma_energy_over_polarisations_eV": 2.35, "polarisation_of_plasmon_and_onset": "in the direction in which the crystal conducts best", "lowest_plasmon_eV": 10.94, "interband_onset_eV": null, "reflectance_percent": {"450 nm": 56, "550 nm": 55, "633 nm": 59, "650 nm": 60}, "permittivity_at_633_nm": {"ε1": -5.6, "ε2": 16}, "dip_in_reflectance": {"wavelength_nm": 520, "reflectance_percent": 54}, "interband_ε2": {"0.5 eV": 71, "0.75 eV": 45, "1 eV": 35, "1.25 eV": 29, "1.5 eV": 26, "2 eV": 16, "3 eV": 11, "5 eV": 3.2}, "plasmonic_quality_−ε1/ε2_at_633_nm": 0.35, "colour_CIELAB": {"L*": 79, "a*": 2, "b*": -1, "C*": 3}, "sunlight_absorbed_by_an_opaque_piece_percent": 39, "daylight_through_a_10_nm_film_percent": 28, "width_of_hyperbolic_range_eV": 0.0, "absorption_of_a_small_sphere_in_water_um2_per_um3": {"400 to 700 nm": 19, "700 to 1350 nm": 5.2}, "mean_interband_ε2_from_800_to_2500_nm": 38}, "structure": {"cell": {"a": 18.059, "b": 4.865, "c": 10.473, "beta": 124.78}, "sites": [["Ba", "2a", 0, 0, 0], ["Ba", "4i", 0.2998, 0, 0.2922], ["Mg", "2c", 0, 0, 0.5], ["Mg", "4i", 0.1629, 0, 0.4247], ["Mg", "4i", 0.3267, 0, 0.9812], ["Mg", "4i", 0.495, 0, 0.7031], ["Ga", "4i", 0.1223, 0, 0.8341], ["Ga", "4i", 0.3429, 0, 0.719]], "relaxed_in": "r²SCAN", "starting_structure": "a calculated one from the Alexandria database"}, "ground_state": {"method": "r²SCAN", "program": "dft", "energy_above_hull_meV_per_atom": 52, "magnetic_order": "none"}, "notes_on_the_results": {"notes": ["The free electrons' plasma energy is 2.78 eV (3.3 along b, 2.6 at 59° from a and 2.3 at 24° from c). The plasmon is given for light polarised in the direction in which the crystal conducts best. With the transitions between bands, the lowest plasmon lies at 10.94 eV, where that polarisation's ε₁ rises through zero and ε₂, with the free electrons' part, is 0.24.", "For light polarised in the direction in which the crystal conducts best, the ε₂ of the transitions between bands is already over 1 at 0.3 eV, the lowest energy that is looked at, so no onset is given. A clear window, in which it stays under 1 just above the plasmon, is looked for only where the plasmon lies under 5 eV.", "At 633 nm, depending on the polarisation, the reflectance runs from 57 to 61%, a contrast of 4 points.", "The absorption of a small sphere of it in water has no strong, clear peak between 0.5 and 5 eV, but rises to 168 μm² per μm³ by 5 eV. The sphere's plasmon needs ε₁ near −3.5 and a small ε₂.", "From 0.3 eV, the lowest energy that is looked at, to 1.02 eV, ε₁ is negative for one polarisation and positive for another. But to count as hyperbolic it has to be larger in size than ε₂ in both, and no such range is 0.05 eV wide. Within that stretch it comes nearest at 0.72 eV, where ε is −23 + 55i at 23° from c and 3.7 + 48i at 12° from a."]}, "run_times": {"this_property": ["r²SCAN single point with independent-particle optics (14 atoms, 189 k-points, 197 bands, k·p interpolation between the k-points): 73 s on 16 vCPUs (AMD EPYC)."]}}